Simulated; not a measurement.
{"title": "Hydrogen abstraction by a radical, on GaN(10-10), with one NH₂ on each top Ga and one H on each top N: first GaMe₃ binds at N–H and loses Me as CH₄; and in this step the radical NH₂ takes a hydrogen from the grafted group's Me", "sort": "hydrogen abstraction by a radical", "process": "Steps of this sort occur in a plasma's half-cycle of atomic layer deposition. These molecules and this surface are one of many combinations that were calculated for comparison, and need not be a working process.", "equation": "N–GaMe₂* + NH₂ → N–GaMe(CH₂)* + NH₃", "notation": "A star marks what is bound to the surface. The atoms before a grafted atom count the surface's hydrogens that its ligands have taken, and it may be bonded to more. Me is methyl.", "surface": "GaN(10-10), with one NH₂ on each top Ga and one H on each top N, carrying the product of N–H* + GaMe₃ → N–GaMe₂* + CH₄. Its Ga atom is bonded to one N and one NH₂ of the face's own", "molecules": ["GaMe₃, trimethylgallium (TMGa)", "NH₂, amino radical"], "series": [{"series": "on several surfaces: first GaMe₃ binds at X–H and loses Me as CH₄; and in this step the radical NH₂ takes a hydrogen from the grafted group's Me", "what_changes": "the surface", "here": "GaN(10-10), with one NH₂ on each top Ga and one H on each top N"}, {"series": "on GaN(10-10), with one NH₂ on each top Ga and one H on each top N: first GaL₃ binds at N–H and loses L as HL; and in this step the radical NH₂ takes a hydrogen from the grafted group's L", "what_changes": "the ligand L", "here": "Me"}, {"series": "on GaN(10-10), with one NH₂ on each top Ga and one H on each top N: first GaMe₃ binds at N–H and loses Me as CH₄; and in this step the radical R takes a hydrogen from the grafted group's Me", "what_changes": "the radical R", "here": "NH₂"}], "method": {"slab": "The slab was cut from the bulk crystal, with 4 bilayers and the same ending on its back. That and the lowest 2 bilayers are held. The best arrangements from annealing with the learned potential PET-MAD-S were at most 0.01 eV lower in DFT. The cell has r²SCAN+rVV10's own lattice constants. For this record DFT relaxed all but the 72 held atoms of the slab's 152 (Ga₄₉C₂H₄₁N₆₀), in a periodic cell of 10.85 by 10.35 Å at 118° (0.99 nm²) that is 30 Å high. Any DFT that went into making the slab beforehand, as for its lattice constants, was done in our DFT code, another plane-wave PAW code.", "dft": "Plane-wave PAW DFT in VASP 6.6.1, with a cutoff of 500 eV, the Γ point alone, Gaussian smearing of 0.01 eV and a dipole correction. Each gas is one molecule in a box, at the same cutoff. The PAW datasets are VASP's C_GW_new, Ga_d, H_GW and N_GW_new, whose projectors are applied in real space on slabs. Structures were converged on r²SCAN+rVV10's own forces, to 0.03 eV/Å unless a doubt says otherwise, by our optimiser, in which a learned potential only chooses the next point. Each energy is then a single point from a fresh start, with its total moment held at a whole number. Where a closed shell on a slab had orbitals that polarise easily, or a narrow gap, a start with opposed moments was tried too, and a triplet if that won, if the gap was narrow or, in r²SCAN+rVV10, if one atom had filled and empty levels close together. A molecule with a small gap was tried at other total moments. Other methods began from r²SCAN+rVV10's moments, and on a slab kept an open shell's total. The lowest state is given, and that search can miss a lower one. The values in HSE06-D3(BJ), rev-vdW-DF2 and RPBE are such single points on r²SCAN+rVV10's structures, and not those methods' own minima or saddles. RPBE has no dispersion term, so can put a state that dispersion binds, as it does a large adsorbed molecule, far too high. Short launches in RPBE start each run, seed its spins, and print the charges of r²SCAN+rVV10's orbitals, which they then hold still. Their energies and forces, of which VASP can warn, aren't used.", "search": "The radical was set down by rule at the 2 most open sites, and the path was sought in DFT from there, with no wider search. Each saddle has a negative curvature in DFT, and was followed down on both sides. Another path, or another reaction altogether, may exist.", "zero_point_terms": "They are harmonic, from the vibrations of 8 atoms at and around the reacting bonds, with all the others held. Each is for r²SCAN+rVV10's own states, and needn't suit a method whose value is between others. DFT's are from central differences of 0.03 Å, which soften the turning of an X–H, so that a free H₂'s or HF's reads up to about 200i cm⁻¹. "}, "known_errors": ["This sort of step hasn't been checked against measurements. Where 17 of our saddles' energies from the gas were set against experiments, mostly for small molecules on silicon and metals, r²SCAN+rVV10 was off by 0.38 eV on average (70% of their mean size), and too low in 16. On the same structures the error was 0.30 eV (55%) in rev-vdW-DF2, 0.28 eV (51%) in RPBE. These checks, and any counts of repeated searches, are from calculations in our DFT code, another code. On our DFT code's structures for 81 cases, VASP's barriers and energies differed from that code's by a mean 0.016 eV in r²SCAN+rVV10 (1.4% of their mean size), by 0.009 eV or less in HSE06-D3(BJ) and RPBE (under 1%), and by 0.031 eV in rev-vdW-DF2 (3%). In the 38 quickest of 64 cases that were repeated whole, r²SCAN+rVV10's values differed by a median 0.013 eV (1%). But three of those searches ended with another path or site, and had values up to fourfold, or 1.5 eV, apart.", "In our DFT code, a finer k-mesh moved barriers and reaction energies by under 0.01 eV on average (under 1%), and by 0.17 eV at most.", "Energies are electronic ones, extrapolated to no smearing, with no zero-point, thermal or entropy terms and no spin–orbit coupling. They hold for this slab and coverage, and the slab's size wasn't varied for this case."], "reacting_bonds": {"site_and_mechanism": "from a CH₃ bonded to one Ga", "bonds_to_form": ["N153–H146"], "bonds_to_break": ["C145–H146"]}, "outcome": "One saddle was found on the path. The path's largest rise is from the path's end to the products apart.", "values": [{"quantity": "barrier", "definition": "The energy of the saddle less that of the path's start.", "eV": {"r²SCAN+rVV10": 0.17, "HSE06-D3(BJ)": 0.25, "rev-vdW-DF2": 0.05, "RPBE": 0.18}, "agreement": "The slab's 3 methods with dispersion span 0.20 eV, or 118% of r²SCAN+rVV10's value.", "zero_point_term_to_add_eV": {"r²SCAN+rVV10": -0.04}}, {"quantity": "saddle's energy from the gas", "definition": "The energy of the saddle less that of the reactants apart. It's negative where the saddle lies below the gas's level.", "eV": {"r²SCAN+rVV10": -0.06, "HSE06-D3(BJ)": 0.03, "rev-vdW-DF2": -0.17, "RPBE": 0.16}, "agreement": "The slab's 3 methods with dispersion lie on both sides of zero, and span 0.20 eV. RPBE, without dispersion, has the opposite sign to r²SCAN+rVV10.", "zero_point_term_to_add_eV": {"r²SCAN+rVV10": -0.01}}, {"quantity": "reverse barrier", "definition": "The energy of the saddle less that of the path's end.", "eV": {"r²SCAN+rVV10": 0.66, "HSE06-D3(BJ)": 0.74, "rev-vdW-DF2": 0.55, "RPBE": 0.61}, "agreement": "The slab's 3 methods with dispersion span 0.19 eV, or 29% of r²SCAN+rVV10's value.", "zero_point_term_to_add_eV": {"r²SCAN+rVV10": -0.11}}, {"quantity": "largest rise", "definition": "Each method's own largest rise from one state to a later one, between the reactants and the products, among the states that it calculated. In r²SCAN+rVV10 it's from the path's end to the products apart.", "eV": {"r²SCAN+rVV10": 0.33, "HSE06-D3(BJ)": 0.31, "rev-vdW-DF2": 0.29, "RPBE": 0.18}, "agreement": "The slab's 3 methods with dispersion span 0.04 eV, or 12% of r²SCAN+rVV10's value.", "zero_point_term_to_add_eV": {"r²SCAN+rVV10": -0.05}}, {"quantity": "adsorption energy", "definition": "The energy of the path's start less that of the reactants apart. It's negative where the gas binds, before it reacts. That state is only where the aimed path led, and no other place was searched.", "eV": {"r²SCAN+rVV10": -0.23, "HSE06-D3(BJ)": -0.22, "rev-vdW-DF2": -0.22, "RPBE": -0.02}, "agreement": "The slab's 3 methods with dispersion agree on the sign, and span 0.01 eV, or 4% of r²SCAN+rVV10's value.", "zero_point_term_to_add_eV": {"r²SCAN+rVV10": 0.03}}, {"quantity": "reaction energy", "definition": "The energy of the products apart less that of the reactants apart. It's negative where the step releases energy. The surface after was relaxed from this path's end, and may not be in its lowest form.", "eV": {"r²SCAN+rVV10": -0.39, "HSE06-D3(BJ)": -0.4, "rev-vdW-DF2": -0.43, "RPBE": -0.42}, "agreement": "The slab's 3 methods with dispersion agree on the sign, and span 0.04 eV, or 10% of r²SCAN+rVV10's value. RPBE, without dispersion, has the same sign as r²SCAN+rVV10.", "zero_point_term_to_add_eV": {"r²SCAN+rVV10": 0.05}}, {"quantity": "reaction energy to the lowest product found", "definition": "The same equation's energy, to the lowest product of a separate search over sites and conformers, which a learned potential proposed and DFT relaxed. No path to that product was calculated. This case's series take this value. Its route or site, before it relaxed: from a CH₃ bonded to one Ga. In it C145 is bonded to H148, H146 and Ga144.", "eV": {"r²SCAN+rVV10": -0.45, "HSE06-D3(BJ)": -0.46, "rev-vdW-DF2": -0.49, "RPBE": -0.46}, "agreement": "The slab's 3 methods with dispersion agree on the sign, and span 0.04 eV, or 9% of r²SCAN+rVV10's value. RPBE, without dispersion, has the same sign as r²SCAN+rVV10."}, {"quantity": "reaction energy before anything leaves", "definition": "The energy of the path's end less that of the reactants apart.", "eV": {"r²SCAN+rVV10": -0.72, "HSE06-D3(BJ)": -0.71, "rev-vdW-DF2": -0.72, "RPBE": -0.46}, "agreement": "The slab's 3 methods with dispersion agree on the sign, and span 0.01 eV, or 1% of r²SCAN+rVV10's value. RPBE, without dispersion, has the same sign as r²SCAN+rVV10.", "zero_point_term_to_add_eV": {"r²SCAN+rVV10": 0.1}}, {"quantity": "desorption energy of what leaves", "definition": "The energy of the products apart less that of the path's end. It includes the surface's relaxation afterwards, and no barrier to it was searched for.", "eV": {"r²SCAN+rVV10": 0.33, "HSE06-D3(BJ)": 0.31, "rev-vdW-DF2": 0.29, "RPBE": 0.04}, "agreement": "The slab's 3 methods with dispersion agree on the sign, and span 0.04 eV, or 12% of r²SCAN+rVV10's value. RPBE, without dispersion, has the same sign as r²SCAN+rVV10.", "zero_point_term_to_add_eV": {"r²SCAN+rVV10": -0.05}}], "rate_constants": {"about": "log₁₀ of rates in s⁻¹ over one saddle at one site, by harmonic transition-state theory. Each takes its method's energies, and r²SCAN+rVV10's quantum vibrations of the atoms that the zero-point terms cover, with those under 50 cm⁻¹ raised to that. The spread is that of the methods with dispersion. It isn't the whole error, since tunnelling, other paths, anharmonic motion and the other atoms' entropy are left out. None is given where a barrier is too low for the theory, or from a molecule that the method binds by under 3kT. They haven't been checked against measurements, and aren't rates of growth or etching.", "tables": [{"of": "From the gas over the saddle. It's for a free site and an ideal gas at 1 Torr, and holds while adsorbed molecules mostly desorb again. None is given where they would mostly fill the site.", "rates": [{"celsius": 100, "log10_per_second": {"r²SCAN+rVV10": 3.7, "HSE06-D3(BJ)": 2.5, "rev-vdW-DF2": null, "RPBE": 0.8}}, {"celsius": 200, "log10_per_second": {"r²SCAN+rVV10": 3.5, "HSE06-D3(BJ)": 2.5, "rev-vdW-DF2": 4.7, "RPBE": 1.2}, "spread_in_decades": 2.2}, {"celsius": 300, "log10_per_second": {"r²SCAN+rVV10": 3.4, "HSE06-D3(BJ)": 2.6, "rev-vdW-DF2": 4.4, "RPBE": 1.5}, "spread_in_decades": 1.8}, {"celsius": 400, "log10_per_second": {"r²SCAN+rVV10": 3.3, "HSE06-D3(BJ)": 2.6, "rev-vdW-DF2": 4.2, "RPBE": 1.7}, "spread_in_decades": 1.6}]}, {"of": "From the path's start over the saddle. The molecule can desorb instead, so this doesn't rank gases by how readily they react. Another stretch of the step rises by more than this barrier, so the whole step can be slower.", "rates": [{"celsius": 100, "log10_per_second": {"r²SCAN+rVV10": 9.3, "HSE06-D3(BJ)": 8.3, "rev-vdW-DF2": null, "RPBE": null}}, {"celsius": 200, "log10_per_second": {"r²SCAN+rVV10": 9.6, "HSE06-D3(BJ)": 8.7, "rev-vdW-DF2": null, "RPBE": null}}, {"celsius": 300, "log10_per_second": {"r²SCAN+rVV10": 9.7, "HSE06-D3(BJ)": 9.0, "rev-vdW-DF2": null, "RPBE": null}}, {"celsius": 400, "log10_per_second": {"r²SCAN+rVV10": 9.8, "HSE06-D3(BJ)": 9.2, "rev-vdW-DF2": null, "RPBE": null}}]}, {"of": "Backwards from the path's end over the saddle. The molecule can desorb instead, so this doesn't rank gases by how readily they react.", "rates": [{"celsius": 100, "log10_per_second": {"r²SCAN+rVV10": 4.0, "HSE06-D3(BJ)": 3.0, "rev-vdW-DF2": 5.5, "RPBE": null}, "spread_in_decades": 2.5}, {"celsius": 200, "log10_per_second": {"r²SCAN+rVV10": 5.5, "HSE06-D3(BJ)": 4.7, "rev-vdW-DF2": 6.7, "RPBE": null}, "spread_in_decades": 2.0}, {"celsius": 300, "log10_per_second": {"r²SCAN+rVV10": 6.4, "HSE06-D3(BJ)": 5.8, "rev-vdW-DF2": 7.4, "RPBE": null}, "spread_in_decades": 1.6}, {"celsius": 400, "log10_per_second": {"r²SCAN+rVV10": 7.1, "HSE06-D3(BJ)": 6.5, "rev-vdW-DF2": 7.9, "RPBE": null}, "spread_in_decades": 1.4}]}]}, "notes": ["HSE06-D3(BJ)'s exact exchange is on VASP's coarser grid (PRECFOCK = Fast). "], "states": {"about": "All of these are r²SCAN+rVV10's, unless a key names another method. An atom's number is its place in the cell, and a bonded neighbour is any atom within about 1.3 times the sum of the covalent radii, which at a saddle can be a mere contact. Energies count from the surface before the step, with any arriving gas far away. An imaginary wavenumber is from DFT's curvature along a direction that the optimiser's model gave, so its size is roughly a lower limit. Stiff vibrations are the harmonic ones above 1300 cm⁻¹, of the atoms around the reacting bonds alone. An atom's moment is that within its Voronoi cell. A slab's gap and edges are those of the whole thin slab at its k-points, surface states and underside included, so they aren't the material's own. Where a molecule has no bound empty level, its LUMO is a state of its box. The dipole is the whole cell's, and is positive where its positive end is on top. Bader's charges are from VASP's smooth valence density, in basins that critic2 found, and in tests lay up to 0.23 e from those of our DFT code (about 6% of Si's, and 10% of H's). ", "in_order": [{"state": "the surface before the step", "is": "a minimum", "lengths_Å": {"C145–H146": 1.1}, "stiff_vibrations_per_cm": [1434, 1455, 3004, 3067, 3116], "bonded_neighbours_Å": {"C145": "H147 1.09, H148 1.10, H146 1.10, Ga144 2.00", "H146": "C145 1.10"}, "bader_charges_e": {"C145": -0.32, "H146": -0.06}, "gap_eV": {"r²SCAN+rVV10": 2.56, "HSE06-D3(BJ)": 3.57}, "band_edges_from_the_vacuum_eV": {"r²SCAN+rVV10": {"highest_filled": -5.17, "lowest_empty": -2.61}, "HSE06-D3(BJ)": {"highest_filled": -5.83, "lowest_empty": -2.27}}, "dipole_e_Å": 0.26}, {"state": "the arriving gas", "is": "a molecule of NH₂", "stiff_vibrations_per_cm": [1527, 3339, 3430], "bonded_neighbours_Å": {"N153": "H154 1.03, H155 1.03"}, "bader_charges_e": {"N153": -0.76}, "moments_muB": {"molecule": 1.0, "N153": 0.86}, "homo_lumo_gap_eV": {"r²SCAN+rVV10": 3.94, "HSE06-D3(BJ)": 5.16}}, {"state": "the path's start", "is": "a minimum", "energy_eV": -0.23, "lengths_Å": {"N153–H146": 2.43, "C145–H146": 1.1}, "stiff_vibrations_per_cm": [1424, 1439, 1524, 2982, 3056, 3114, 3344, 3436], "bonded_neighbours_Å": {"C145": "H147 1.09, H148 1.10, H146 1.10, Ga144 2.00", "H146": "C145 1.10", "N153": "H155 1.03, H154 1.03"}, "bader_charges_e": {"C145": -0.34, "H146": -0.07, "N153": -0.81, "sum over the atoms from the gas": 0.0}, "moments_muB": {"cell": 1.0, "N153": 0.83}, "gap_eV": {"r²SCAN+rVV10": 0.86, "HSE06-D3(BJ)": 1.92}, "dipole_e_Å": 0.54}, {"state": "the saddle", "is": "a saddle", "energy_eV": -0.06, "lengths_Å": {"N153–H146": 1.38, "C145–H146": 1.25}, "angles_deg": {"C145–H146–N153": 174}, "imaginary_wavenumber_per_cm": 1061, "stiff_vibrations_per_cm": [1386, 1397, 1532, 3042, 3124, 3375, 3466], "bonded_neighbours_Å": {"C145": "H147 1.09, H148 1.10, H146 1.25, Ga144 2.00", "H146": "C145 1.25", "N153": "H155 1.02, H154 1.02"}, "bader_charges_e": {"C145": -0.48, "H146": 0.21, "N153": -1.0}, "moments_muB": {"cell": 1.0, "N153": 0.49, "C145": 0.29}, "gap_eV": {"r²SCAN+rVV10": 1.77, "HSE06-D3(BJ)": 2.76}, "dipole_e_Å": 0.37}, {"state": "the path's end", "is": "a minimum", "energy_eV": -0.72, "lengths_Å": {"N153–H146": 1.02, "C145–H146": 2.62}, "stiff_vibrations_per_cm": [1374, 1648, 1655, 3047, 3140, 3421, 3534, 3565], "bonded_neighbours_Å": {"C145": "H147 1.09, H148 1.09, Ga144 1.97", "H146": "N153 1.02", "N153": "H155 1.01, H154 1.01, H146 1.02"}, "bader_charges_e": {"C145": -0.48, "H146": 0.43, "N153": -1.25}, "moments_muB": {"cell": 1.0, "C145": 0.72}, "gap_eV": {"r²SCAN+rVV10": 2.46, "HSE06-D3(BJ)": 3.42}, "dipole_e_Å": 0.53}, {"state": "the surface after the step", "is": "a minimum", "stiff_vibrations_per_cm": [1390, 3063, 3153], "bonded_neighbours_Å": {"C145": "H147 1.09, H148 1.09, Ga144 1.97"}, "bader_charges_e": {"C145": -0.49}, "moments_muB": {"cell": 1.0, "C145": 0.73}, "gap_eV": {"r²SCAN+rVV10": 2.54, "HSE06-D3(BJ)": 3.53}, "band_edges_from_the_vacuum_eV": {"r²SCAN+rVV10": {"highest_filled": -5.16, "lowest_empty": -2.62}, "HSE06-D3(BJ)": {"highest_filled": -5.81, "lowest_empty": -2.28}}, "dipole_e_Å": 0.26}, {"state": "the leaving gas", "is": "a molecule of NH₃", "lengths_Å": {"N153–H146": 1.01}, "stiff_vibrations_per_cm": [1663, 1666, 3450, 3570, 3575], "bonded_neighbours_Å": {"H146": "N153 1.01", "N153": "H146 1.01, H154 1.01, H155 1.01"}, "bader_charges_e": {"H146": 0.41, "N153": -1.23}, "homo_lumo_gap_eV": {"r²SCAN+rVV10": 6.2, "HSE06-D3(BJ)": 6.75}}]}, "structures": {"about": "Positions in Å of the reacting groups and the atoms that hold them, with the vacuum along +z. The slab is periodic in its plane, so two bonded atoms may be printed a cell apart. The minima and saddles are r²SCAN+rVV10's.", "the path's start": "Ga144 4.18 2.16 19.56; C145 5.79 2.54 20.68; H146 5.49 3.29 21.42; H147 6.72 2.90 20.22; H148 6.05 1.64 21.24; N153 4.20 5.24 22.08; H154 3.89 4.65 22.86; H155 5.10 5.60 22.40", "the saddle": "Ga144 4.16 2.12 19.53; C145 5.76 2.52 20.67; H146 5.23 3.45 21.31; H147 6.70 2.93 20.31; H148 5.96 1.74 21.41; N153 4.78 4.50 22.09; H154 4.54 3.98 22.94; H155 5.68 4.93 22.31", "the path's end": "Ga144 4.22 2.15 19.54; C145 5.90 2.48 20.52; H146 4.80 4.30 22.06; H147 6.60 3.31 20.43; H148 6.18 1.79 21.32; N153 4.09 5.02 22.01; H154 3.38 4.78 22.69; H155 4.52 5.89 22.32"}, "run_times": ["search for the lowest product with the learned potential PET-MAD and D3(BJ), 2 runs (155 to 157 atoms): 719 to 806 s each on 16 vCPUs (AMD EPYC, Intel Xeon).", "first guesses at the step's saddles with the learned potential PET-MAD and D3(BJ) (157 atoms): 406 s on 16 vCPUs (AMD EPYC).", "relaxations with a learned potential, and not DFT (152 atoms): 56 s on one shared H100.", "checks of the proposed structures with the learned potential PET-MAD and D3(BJ) (157 atoms): 59 s on 8 vCPUs (AMD EPYC).", "r²SCAN+rVV10 relaxation in VASP, with the learned potential PET-MAD choosing the steps, 11 runs (144 to 152 atoms): 492 to 2,063 s each on 32 vCPUs (AMD EPYC).", "r²SCAN+rVV10 single point in VASP, after a rough start in RPBE, 14 runs (144 to 155 atoms): 350 to 1,210 s each on 32 vCPUs (AMD EPYC, Intel Xeon).", "r²SCAN+rVV10 relaxation of a molecule in VASP, with the learned potential PET-MAD choosing the steps, 3 runs (3 to 13 atoms): 82 to 440 s each on 8 vCPUs (AMD EPYC, Intel Xeon).", "r²SCAN+rVV10 single point of a molecule in VASP, after a rough start in RPBE, 3 runs (3 to 13 atoms): 95 to 290 s each on 8 vCPUs (AMD EPYC, Intel Xeon).", "r²SCAN+rVV10 search for saddles and their ends in VASP, with the learned potential PET-MAD choosing the steps (155 atoms): 15,277 s on 32 vCPUs (AMD EPYC).", "rev-vdW-DF2 single point in VASP, after a rough start in RPBE, 6 runs (151 to 155 atoms): 363 to 1,493 s each on 16 vCPUs (AMD EPYC, Intel Xeon).", "RPBE single point in VASP, after a rough start in RPBE, 6 runs (151 to 155 atoms): 249 to 1,330 s each on 16 vCPUs (AMD EPYC, Intel Xeon).", "HSE06-D3(BJ) single point in VASP, after a rough start in RPBE, 6 runs (151 to 155 atoms): 1,292 to 3,076 s each on 32 vCPUs (AMD EPYC, Intel Xeon).", "rev-vdW-DF2 single point of a molecule in VASP, after a rough start in RPBE, 2 runs (3 to 4 atoms): 41 to 164 s each on 8 vCPUs (AMD EPYC).", "RPBE single point of a molecule in VASP, after a rough start in RPBE, 2 runs (3 to 4 atoms): 24 to 84 s each on 8 vCPUs (AMD EPYC).", "HSE06-D3(BJ) single point of a molecule in VASP, after a rough start in RPBE, 2 runs (3 to 4 atoms): 35 to 76 s each on 8 vCPUs (AMD EPYC).", "r²SCAN+rVV10 force constants by finite differences in VASP, 5 runs (151 to 155 atoms): 2,946 to 13,891 s each on 32 vCPUs (AMD EPYC, Intel Xeon).", "r²SCAN+rVV10 force constants by finite differences in VASP, 2 runs (3 to 4 atoms): 485 to 2,277 s each on 8 vCPUs (AMD EPYC, Intel Xeon)."]}